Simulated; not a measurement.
{"formula": "CCl2F2", "space_group": "Fdd2", "property": "orbital make-up of the electronic states", "method": {"name": "r²SCAN+rVV10, with Löwdin's projections of the states", "program": "our DFT code", "known_error": "In our tests on 61 crystals, our DFT code and VASP agreed within 0.05 eV on a centre and 1 point on a share nine times in ten, but another choice of orbitals often changes a share by 10 to 60% of itself, and typically moves a centre by 0.1 eV, or by 0.3 for an early metal's d and 0.7 for a metal's p."}, "notes": ["Our DFT code projects the states on free atoms' orbitals, made orthogonal by Löwdin's method, and our own script averages over energy, so counts and shares are approximate.", "A shell's centre is the mean energy of the middle 80% of its filled states, over all its element's atoms, and its marks are the means around their 10% and 90% points. Its count includes its share of the bonds, so a formally empty shell has one too.", "What a shell has below the lowest energy that is counted, as in the 2s bands of N, O and F, is left out, so its count can be short.", "Energies are from the valence-band top, and states are counted down to −12 eV. A shell may have gaps between its marks, so its centre is a mean and needn't be a level. Weight in a distant band can pull a mark far out, and the centre too.", "The shares of the highest filled and the lowest empty state are means over any states that are degenerate with them. Those within 0.3 eV can differ, since a flatter band nearby can outweigh that state.", "The remaining notes are on the crystal's structure and ground state.", "In a crystal of molecules, the gap in r²SCAN+rVV10 was typically 35 to 45% narrower than by G₀W₀ in our tests."], "caution": "Some of these results are doubtful; see the notes after them.", "structure": {"cell": {"a": 10.112, "b": 14.716, "c": 5.047}, "sites": [["C", "8a", 0, 0, 0], ["Cl", "16b", 0.1151, 0.215, 0.4459], ["F", "16b", 0.0379, 0.0684, 0.8438]], "relaxed_in": "r²SCAN+rVV10", "starting_structure": "a calculated one from the Materials Project"}, "values": {"filled_shells": {"C 2p": {"electrons_per_atom": 1.4, "centre_eV": -6.72, "lower_mark_eV": -7.7, "upper_mark_eV": -3.6}, "Cl 3p": {"electrons_per_atom": 5.0, "centre_eV": -1.31, "lower_mark_eV": -5.4, "upper_mark_eV": -0.1}, "F 2p": {"electrons_per_atom": 5.3, "centre_eV": -4.75, "lower_mark_eV": -8.6, "upper_mark_eV": -2.3}}, "shares_within_0.3_eV_of_the_valence_band_top_percent": {"Cl 3p": 97, "F 2p": 2}, "shares_within_0.3_eV_of_the_conduction_band_bottom_percent": {"Cl 3p": 42, "C 2p": 15, "F 2p": 3, "the rest": 40}, "shares_of_the_highest_filled_state_percent": {"Cl 3p": 97, "F 2p": 2}, "shares_of_the_lowest_empty_state_percent": {"Cl 3p": 43, "C 2p": 12, "F 2p": 3, "the rest": 43}}, "ground_state": {"method": "r²SCAN+rVV10", "program": "our DFT code", "energy_above_hull_meV_per_atom": 29, "magnetic_order": "none"}, "notes_on_the_results": {"notes": ["The rest of the states lies in shells that aren't named, such as most elements' outer s, or in no orbital, as between the atoms. At the conduction-band bottom it is so large that the named shells are a poor description."]}, "run_times": {"this_property": ["Our DFT code, r²SCAN+rVV10 single point with density of states (10 atoms, 6×6×6 k-mesh, 13×13×13 k-mesh for the density of states): 27 s on 16 vCPUs (AMD EPYC)."]}}